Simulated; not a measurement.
{"material": "amorphous Y₀.₆Er₀.₄O₁.₅ on 4H-SiC", "family": "amorphous insulators on GaN and silicon carbide", "design": {"channel": "4H-SiC", "host": "Y", "guest": "Er", "share": 0.4, "nitrogen": 0}, "what": "one periodic stack of partly crystallised Y₀.₆Er₀.₄O₁.₅ and 4H-SiC(0001), with two interfaces", "formula": "Er15Y23C120H24O69Si120", "method": "Quenched from the melt with the learned potential PET-MAD, and partly relaxed in r²SCAN (our DFT code) with the channel's inner planes held. The barriers use this stack's line-up, HSE06 edges for the channel, and dielectric-dependent PBE0 edges for the vibrating glass. The channel is two mirrored halves, whose backs are capped with hydrogen and face each other across a gap.", "check_against_measurements": {"summary": "Barriers for holes were compared with 18 photoemission values from three groups, mostly of simple oxides on GaN. A change of insulator within one group's values was 0.63 eV off, against 1.03 eV for predicting no change, but among the metal oxides alone it was hardly better than predicting no change. Barriers for electrons failed the same check (1.6 eV off, no better than no change), and oxynitrides, the interface's own dipole and the other properties are unchecked.", "properties": {"barrier for holes": {"bar": "missed, with an error in a change of 0.63 eV, where 0.5 was allowed and predicting no change gives 1.03", "least_change_taken_as_resolved": "0.65 eV"}}, "failed": {"barrier for electrons": "an error in a change of 1.63 eV, against a bar of 0.50 and 1.60 for predicting no change"}}, "known_limit": "Against 12 measured cases on GaN and SiC, ten of this method's conduction edges were within about 0.8 eV, as often high as low. MgO's was about 3 eV too low, and that of an oxide of Al and Ti 1.5 eV too high. So a change in the barrier for electrons between insulators was no better than predicting none. Where our DFT code holds a lanthanide's 4f shell in the core, it uses pslibrary's PAW files with an added f projector. That projector was set by agreement with VASP, so a repeat in VASP isn't wholly independent.", "caveats": ["The learned potential treated Er as Y. DFT has Er with its 4f shell in the core, so the edges leave out any 4f levels.", "By our own rule, a cell is partly crystallised if its cations' strongest Bragg peak is over half a perfect crystal's. Glassy ones have 0.15 to 0.4 of it, and some lie between.", "The hybrid's gaps of these glasses can miss those of real films by about 2 eV either way. Silica's is 9.9 eV against a measured 8.9 (Afanas'ev and Stesmans, 2000), and MgO's barriers on GaN are 2.3 eV for holes and 0.1 for electrons, against a measured 1.2 and 2.8 (Supardan and colleagues, 2019)."], "quench_ps": 14.1, "partly_crystallised": true, "strongest_bragg_peak_of_the_cations": 0.76, "barriers_ev": {"electrons": -0.151, "holes": 2.618}, "r2scan_gap_at_one_k_point_ev": 2.596, "largest_force_left_ev_angstrom": 0.243, "structure_from_learned_potential": {"lattice_angstrom": [[9.228, 5.328, 0.0], [-9.228, 5.328, 0.0], [0.0, 0.0, 44.927]], "sites_fractional": [["Si", 0.0035, 0.5057, 0.6098], ["Si", 0.1746, 0.8393, 0.6094], ["Si", 0.9972, 0.9993, 0.6107], ["Si", 0.1641, 0.331, 0.6117], ["Si", 0.3312, 0.6642, 0.6091], ["Si", 0.3367, 0.1703, 0.6111], ["Si", 0.5036, 0.5039, 0.6094], ["Si", 0.6597, 0.8327, 0.6101], ["Si", 0.5008, 0.007, 0.6089], ["Si", 0.6698, 0.3402, 0.6114], ["Si", 0.8381, 0.6726, 0.6099], ["Si", 0.8327, 0.1668, 0.6108], ["C", 0.1682, 0.6692, 0.5953], ["C", 0.3359, 0.0062, 0.5951], ["C", 0.1664, 0.1668, 0.5974], ["C", 0.3321, 0.4974, 0.5963], ["C", 0.4963, 0.8352, 0.5958], ["C", 0.5024, 0.3361, 0.5964], ["C", 0.6693, 0.6708, 0.596], ["C", 0.8307, 0.9996, 0.5966], ["C", 0.6699, 0.1727, 0.5966], ["C", 0.8354, 0.5039, 0.5964], ["C", 0.0043, 0.8372, 0.5963], ["C", 0.0002, 0.3348, 0.597], ["Si", 0.1668, 0.667, 0.5537], ["Si", 0.3335, 0.0012, 0.5536], ["Si", 0.1667, 0.1667, 0.5546], ["Si", 0.3326, 0.4989, 0.5541], ["Si", 0.4992, 0.8336, 0.5538], ["Si", 0.5004, 0.3334, 0.5542], ["Si", 0.6673, 0.6675, 0.554], ["Si", 0.8328, 0.9999, 0.5543], ["Si", 0.6675, 0.1681, 0.5542], ["Si", 0.8334, 0.5004, 0.5542], ["Si", 0.0007, 0.8341, 0.5541], ["Si", 0.0001, 0.3334, 0.5544], ["C", 0.1667, 0.5, 0.54], ["C", 0.3333, 0.8333, 0.54], ["C", 0.1667, 1.0, 0.54], ["C", 0.3333, 0.3333, 0.54], ["C", 0.5, 0.6667, 0.54], ["C", 0.5, 0.1667, 0.54], ["C", 0.6667, 0.5, 0.54], ["C", 0.8333, 0.8333, 0.54], ["C", 0.6667, 1.0, 0.54], ["C", 0.8333, 0.3333, 0.54], ["C", 0.0, 0.6667, 0.54], ["C", 0.0, 0.1667, 0.54], ["Si", 0.1667, 0.5, 0.4979], ["Si", 0.3333, 0.8333, 0.4979], ["Si", 0.1667, 1.0, 0.4979], ["Si", 0.3333, 0.3333, 0.4979], ["Si", 0.5, 0.6667, 0.4979], ["Si", 0.5, 0.1667, 0.4979], ["Si", 0.6667, 0.5, 0.4979], ["Si", 0.8333, 0.8333, 0.4979], ["Si", 0.6667, 1.0, 0.4979], ["Si", 0.8333, 0.3333, 0.4979], ["Si", 0.0, 0.6667, 0.4979], ["Si", 0.0, 0.1667, 0.4979], ["C", 0.1667, 0.6667, 0.4838], ["C", 0.3333, 0.0, 0.4838], ["C", 0.1667, 0.1667, 0.4838], ["C", 0.3333, 0.5, 0.4838], ["C", 0.5, 0.8333, 0.4838], ["C", 0.5, 0.3333, 0.4838], ["C", 0.6667, 0.6667, 0.4838], ["C", 0.8333, 0.0, 0.4838], ["C", 0.6667, 0.1667, 0.4838], ["C", 0.8333, 0.5, 0.4838], ["C", 0.0, 0.8333, 0.4838], ["C", 0.0, 0.3333, 0.4838], ["Si", 0.1667, 0.6667, 0.4418], ["Si", 0.3333, 0.0, 0.4418], ["Si", 0.1667, 0.1667, 0.4418], ["Si", 0.3333, 0.5, 0.4418], ["Si", 0.5, 0.8333, 0.4418], ["Si", 0.5, 0.3333, 0.4418], ["Si", 0.6667, 0.6667, 0.4418], ["Si", 0.8333, 0.0, 0.4418], ["Si", 0.6667, 0.1667, 0.4418], ["Si", 0.8333, 0.5, 0.4418], ["Si", 0.0, 0.8333, 0.4418], ["Si", 0.0, 0.3333, 0.4418], ["C", 1.0, 0.5, 0.4279], ["C", 0.1667, 0.8333, 0.4279], ["C", 0.0, 0.0, 0.4279], ["C", 0.1667, 0.3333, 0.4279], ["C", 0.3333, 0.6667, 0.4279], ["C", 0.3333, 0.1667, 0.4279], ["C", 0.5, 0.5, 0.4279], ["C", 0.6667, 0.8333, 0.4279], ["C", 0.5, 1.0, 0.4279], ["C", 0.6667, 0.3333, 0.4279], ["C", 0.8333, 0.6667, 0.4279], ["C", 0.8333, 0.1667, 0.4279], ["Si", 1.0, 0.5, 0.3858], ["Si", 0.1667, 0.8333, 0.3858], ["Si", 0.0, 0.0, 0.3858], ["Si", 0.1667, 0.3333, 0.3858], ["Si", 0.3333, 0.6667, 0.3858], ["Si", 0.3333, 0.1667, 0.3858], ["Si", 0.5, 0.5, 0.3858], ["Si", 0.6667, 0.8333, 0.3858], ["Si", 0.5, 1.0, 0.3858], ["Si", 0.6667, 0.3333, 0.3858], ["Si", 0.8333, 0.6667, 0.3858], ["Si", 0.8333, 0.1667, 0.3858], ["C", 0.1667, 0.6667, 0.3718], ["C", 0.3333, 0.0, 0.3718], ["C", 0.1667, 0.1667, 0.3718], ["C", 0.3333, 0.5, 0.3718], ["C", 0.5, 0.8333, 0.3718], ["C", 0.5, 0.3333, 0.3718], ["C", 0.6667, 0.6667, 0.3718], ["C", 0.8333, 0.0, 0.3718], ["C", 0.6667, 0.1667, 0.3718], ["C", 0.8333, 0.5, 0.3718], ["C", 0.0, 0.8333, 0.3718], ["C", 0.0, 0.3333, 0.3718], ["H", 0.1667, 0.6667, 0.3479], ["H", 0.3333, 0.0, 0.3479], ["H", 0.1667, 0.1667, 0.3479], ["H", 0.3333, 0.5, 0.3479], ["H", 0.5, 0.8333, 0.3479], ["H", 0.5, 0.3333, 0.3479], ["H", 0.6667, 0.6667, 0.3479], ["H", 0.8333, 0.0, 0.3479], ["H", 0.6667, 0.1667, 0.3479], ["H", 0.8333, 0.5, 0.3479], ["H", 0.0, 0.8333, 0.3479], ["H", 0.0, 0.3333, 0.3479], ["Si", 0.0002, 0.5054, 0.9983], ["Si", 0.1679, 0.8405, 0.0003], ["Si", 0.9953, 0.0012, 0.9994], ["Si", 0.1635, 0.3296, 0.999], ["Si", 0.3285, 0.661, 0.9998], ["Si", 0.3369, 0.1678, 0.9998], ["Si", 0.4952, 0.4988, 0.0011], ["Si", 0.6631, 0.833, 0.9981], ["Si", 0.4938, 0.9966, 0.0008], ["Si", 0.6662, 0.3426, 0.0001], ["Si", 0.8359, 0.6733, 0.0001], ["Si", 0.8262, 0.1662, 0.9993], ["C", 0.1656, 0.6691, 0.0133], ["C", 0.3334, 0.002, 0.0151], ["C", 0.1659, 0.1658, 0.0132], ["C", 0.3278, 0.4962, 0.0144], ["C", 0.4966, 0.8304, 0.0135], ["C", 0.4995, 0.3355, 0.0147], ["C", 0.6653, 0.668, 0.0133], ["C", 0.8285, 0.0008, 0.0132], ["C", 0.6622, 0.1694, 0.013], ["C", 0.8348, 0.5047, 0.0136], ["C", 0.9994, 0.8376, 0.0142], ["C", 0.9971, 0.334, 0.0122], ["Si", 0.1664, 0.667, 0.0556], ["Si", 0.3333, 0.0003, 0.0564], ["Si", 0.1666, 0.1665, 0.0556], ["Si", 0.332, 0.499, 0.0561], ["Si", 0.4995, 0.8325, 0.0557], ["Si", 0.5, 0.3335, 0.0563], ["Si", 0.6667, 0.6673, 0.0557], ["Si", 0.8324, 0.0, 0.0556], ["Si", 0.6659, 0.1673, 0.0557], ["Si", 0.8339, 0.501, 0.0558], ["Si", 0.9999, 0.8342, 0.056], ["Si", 0.9996, 0.3335, 0.0553], ["C", 0.1667, 0.5, 0.0699], ["C", 0.3333, 0.8333, 0.0699], ["C", 0.1667, 1.0, 0.0699], ["C", 0.3333, 0.3333, 0.0699], ["C", 0.5, 0.6667, 0.0699], ["C", 0.5, 0.1667, 0.0699], ["C", 0.6667, 0.5, 0.0699], ["C", 0.8333, 0.8333, 0.0699], ["C", 0.6667, 1.0, 0.0699], ["C", 0.8333, 0.3333, 0.0699], ["C", 0.0, 0.6667, 0.0699], ["C", 0.0, 0.1667, 0.0699], ["Si", 0.1667, 0.5, 0.1121], ["Si", 0.3333, 0.8333, 0.1121], ["Si", 0.1667, 1.0, 0.1121], ["Si", 0.3333, 0.3333, 0.1121], ["Si", 0.5, 0.6667, 0.1121], ["Si", 0.5, 0.1667, 0.1121], ["Si", 0.6667, 0.5, 0.1121], ["Si", 0.8333, 0.8333, 0.1121], ["Si", 0.6667, 1.0, 0.1121], ["Si", 0.8333, 0.3333, 0.1121], ["Si", 0.0, 0.6667, 0.1121], ["Si", 0.0, 0.1667, 0.1121], ["C", 0.1667, 0.6667, 0.1261], ["C", 0.3333, 0.0, 0.1261], ["C", 0.1667, 0.1667, 0.1261], ["C", 0.3333, 0.5, 0.1261], ["C", 0.5, 0.8333, 0.1261], ["C", 0.5, 0.3333, 0.1261], ["C", 0.6667, 0.6667, 0.1261], ["C", 0.8333, 0.0, 0.1261], ["C", 0.6667, 0.1667, 0.1261], ["C", 0.8333, 0.5, 0.1261], ["C", 0.0, 0.8333, 0.1261], ["C", 0.0, 0.3333, 0.1261], ["Si", 0.1667, 0.6667, 0.1681], ["Si", 0.3333, 0.0, 0.1681], ["Si", 0.1667, 0.1667, 0.1681], ["Si", 0.3333, 0.5, 0.1681], ["Si", 0.5, 0.8333, 0.1681], ["Si", 0.5, 0.3333, 0.1681], ["Si", 0.6667, 0.6667, 0.1681], ["Si", 0.8333, 0.0, 0.1681], ["Si", 0.6667, 0.1667, 0.1681], ["Si", 0.8333, 0.5, 0.1681], ["Si", 0.0, 0.8333, 0.1681], ["Si", 0.0, 0.3333, 0.1681], ["C", 1.0, 0.5, 0.182], ["C", 0.1667, 0.8333, 0.182], ["C", 0.0, 0.0, 0.182], ["C", 0.1667, 0.3333, 0.182], ["C", 0.3333, 0.6667, 0.182], ["C", 0.3333, 0.1667, 0.182], ["C", 0.5, 0.5, 0.182], ["C", 0.6667, 0.8333, 0.182], ["C", 0.5, 1.0, 0.182], ["C", 0.6667, 0.3333, 0.182], ["C", 0.8333, 0.6667, 0.182], ["C", 0.8333, 0.1667, 0.182], ["Si", 1.0, 0.5, 0.2242], ["Si", 0.1667, 0.8333, 0.2242], ["Si", 0.0, 0.0, 0.2242], ["Si", 0.1667, 0.3333, 0.2242], ["Si", 0.3333, 0.6667, 0.2242], ["Si", 0.3333, 0.1667, 0.2242], ["Si", 0.5, 0.5, 0.2242], ["Si", 0.6667, 0.8333, 0.2242], ["Si", 0.5, 1.0, 0.2242], ["Si", 0.6667, 0.3333, 0.2242], ["Si", 0.8333, 0.6667, 0.2242], ["Si", 0.8333, 0.1667, 0.2242], ["C", 0.1667, 0.6667, 0.2382], ["C", 0.3333, 0.0, 0.2382], ["C", 0.1667, 0.1667, 0.2382], ["C", 0.3333, 0.5, 0.2382], ["C", 0.5, 0.8333, 0.2382], ["C", 0.5, 0.3333, 0.2382], ["C", 0.6667, 0.6667, 0.2382], ["C", 0.8333, 0.0, 0.2382], ["C", 0.6667, 0.1667, 0.2382], ["C", 0.8333, 0.5, 0.2382], ["C", 0.0, 0.8333, 0.2382], ["C", 0.0, 0.3333, 0.2382], ["H", 0.1667, 0.6667, 0.262], ["H", 0.3333, 0.0, 0.262], ["H", 0.1667, 0.1667, 0.262], ["H", 0.3333, 0.5, 0.262], ["H", 0.5, 0.8333, 0.262], ["H", 0.5, 0.3333, 0.262], ["H", 0.6667, 0.6667, 0.262], ["H", 0.8333, 0.0, 0.262], ["H", 0.6667, 0.1667, 0.262], ["H", 0.8333, 0.5, 0.262], ["H", 0.0, 0.8333, 0.262], ["H", 0.0, 0.3333, 0.262], ["Er", 0.6281, 0.5013, 0.8041], ["Y", 0.6824, 0.5489, 0.679], ["O", 0.4691, 0.4125, 0.7014], ["O", 0.1947, 0.8441, 0.6454], ["O", 0.8242, 0.4749, 0.8006], ["Er", 0.5758, 0.6787, 0.7434], ["O", 0.5795, 0.2222, 0.8589], ["O", 0.1725, 0.8579, 0.9646], ["O", 0.6369, 0.9912, 0.9107], ["Y", 0.1629, 0.1038, 0.6802], ["O", 0.1514, 0.4518, 0.9004], ["O", 0.0016, 0.7355, 0.755], ["O", 0.3413, 0.4838, 0.7553], ["Y", 0.1843, 0.6224, 0.8659], ["Y", 0.6566, 0.0703, 0.7464], ["O", 0.5134, 0.5137, 0.6457], ["O", 0.6247, 0.0254, 0.6978], ["O", 0.6651, 0.0815, 0.7968], ["O", 0.6254, 0.5095, 0.8536], ["O", 0.411, 0.3103, 0.8025], ["O", 0.8685, 0.1276, 0.8396], ["O", 0.637, 0.8285, 0.6462], ["O", 0.6705, 0.3512, 0.6485], ["Y", 0.5315, 0.18, 0.68], ["O", 0.0161, 0.6919, 0.851], ["O", 0.8093, 0.1666, 0.9623], ["O", 0.0021, 0.513, 0.9615], ["O", 0.0122, 0.5166, 0.6464], ["Y", 0.7499, 0.9215, 0.8101], ["Er", 0.6811, 0.0873, 0.8669], ["Y", 0.8256, 0.4622, 0.7472], ["Y", 0.1758, 0.1056, 0.933], ["O", 0.4883, 0.9879, 0.9641], ["Er", 0.9799, 0.3311, 0.9325], ["O", 0.4416, 0.6838, 0.7063], ["Y", 0.291, 0.5057, 0.8032], ["O", 0.8482, 0.6781, 0.6465], ["O", 0.1563, 0.3239, 0.649], ["Er", 0.9291, 0.8911, 0.7404], ["O", 0.6468, 0.52, 0.7548], ["Er", 0.0566, 0.69, 0.801], ["O", 0.1757, 0.1236, 0.8519], ["Er", 0.4347, 0.3049, 0.7436], ["O", 0.7833, 0.8505, 0.8728], ["O", 0.61, 0.2526, 0.736], ["Er", 0.1712, 0.1054, 0.8021], ["O", 0.9853, 0.0045, 0.9631], ["Er", 0.3309, 0.4694, 0.9296], ["O", 0.2328, 0.7728, 0.7051], ["Y", 0.4287, 0.9155, 0.806], ["Y", 0.8068, 0.4541, 0.8662], ["O", 0.7497, 0.7565, 0.7073], ["O", 0.8729, 0.2698, 0.7525], ["O", 0.8625, 0.4962, 0.6992], ["O", 0.2435, 0.941, 0.793], ["Er", 0.078, 0.2694, 0.8648], ["Y", 0.0835, 0.2804, 0.7455], ["Y", 0.6293, 0.1738, 0.9372], ["Y", 0.6689, 0.5456, 0.9356], ["O", 0.5006, 0.0215, 0.6451], ["O", 0.3549, 0.3004, 0.9059], ["Er", 0.2373, 0.9281, 0.7397], ["Y", 0.3406, 0.491, 0.6763], ["O", 0.4152, 0.8652, 0.7575], ["O", 0.7968, 0.2876, 0.9014], ["O", 0.3437, 0.1721, 0.6478], ["O", 0.3197, 0.4752, 0.851], ["O", 0.2521, 0.7587, 0.9052], ["O", 0.3497, 0.1681, 0.964], ["Y", 0.2519, 0.6313, 0.7369], ["O", 0.527, 0.6551, 0.9106], ["O", 0.8338, 0.1631, 0.6477], ["O", 0.6684, 0.361, 0.963], ["O", 0.9501, 0.9038, 0.8096], ["O", 0.0972, 0.5262, 0.7739], ["O", 0.9939, 0.4206, 0.8467], ["Y", 0.4231, 0.8355, 0.6748], ["O", 0.8369, 0.5746, 0.9054], ["Y", 0.9536, 0.3472, 0.6777], ["O", 0.0371, 0.9022, 0.9092], ["Er", 0.4156, 0.293, 0.8598], ["O", 0.0632, 0.8997, 0.7032], ["O", 0.6597, 0.833, 0.9616], ["Y", 0.8202, 0.937, 0.9237], ["O", 0.9778, 0.1213, 0.707], ["O", 0.4872, 0.4912, 0.965], ["O", 0.0986, 0.2778, 0.7973], ["O", 0.7408, 0.9068, 0.7593], ["Er", 0.7942, 0.9658, 0.6776], ["Y", 0.4471, 0.8129, 0.9323], ["O", 0.3468, 0.1128, 0.7096], ["Y", 0.0361, 0.7121, 0.6773], ["O", 0.3278, 0.6509, 0.6456], ["Er", 0.5611, 0.6798, 0.8623], ["O", 0.986, 0.9949, 0.6474], ["O", 0.2637, 0.6956, 0.8195], ["O", 0.1624, 0.1129, 0.7523], ["O", 0.3249, 0.6414, 0.9635], ["O", 0.8446, 0.6823, 0.9633], ["O", 0.5674, 0.6728, 0.8036], ["Er", 0.0467, 0.7158, 0.9304], ["O", 0.1423, 0.4368, 0.7072], ["Y", 0.896, 0.2984, 0.8042], ["Y", 0.9925, 0.8826, 0.8614], ["O", 0.5523, 0.8763, 0.8436], ["O", 0.9955, 0.1498, 0.9078], ["O", 0.1591, 0.3203, 0.9618]]}, "structure_after_r2scan": {"lattice_angstrom": [[9.228, 5.328, 0.0], [-9.228, 5.328, 0.0], [0.0, 0.0, 44.927]], "sites_fractional": [["Si", 0.0028, 0.5023, 0.6092], ["Si", 0.1705, 0.8407, 0.6101], ["Si", 0.997, 0.9978, 0.6102], ["Si", 0.1642, 0.3301, 0.6109], ["Si", 0.3313, 0.6618, 0.6103], ["Si", 0.339, 0.1702, 0.611], ["Si", 0.5057, 0.5023, 0.6095], ["Si", 0.6614, 0.8304, 0.6105], ["Si", 0.4986, 0.001, 0.61], ["Si", 0.6694, 0.3361, 0.6111], ["Si", 0.8393, 0.6696, 0.6102], ["Si", 0.8317, 0.1629, 0.611], ["C", 0.1687, 0.6699, 0.5965], ["C", 0.3357, 0.0037, 0.5958], ["C", 0.1673, 0.1655, 0.5974], ["C", 0.3335, 0.4968, 0.5966], ["C", 0.4968, 0.8322, 0.5965], ["C", 0.5034, 0.3351, 0.5962], ["C", 0.6706, 0.6692, 0.5963], ["C", 0.8306, 0.9977, 0.5965], ["C", 0.6676, 0.1676, 0.5972], ["C", 0.8351, 0.5008, 0.5963], ["C", 0.0021, 0.8354, 0.5958], ["C", 0.999, 0.3319, 0.5967], ["Si", 0.1673, 0.6677, 0.5542], ["Si", 0.3336, 0.0007, 0.554], ["Si", 0.167, 0.1664, 0.5545], ["Si", 0.3331, 0.499, 0.5542], ["Si", 0.4991, 0.833, 0.5542], ["Si", 0.5006, 0.3333, 0.5542], ["Si", 0.6677, 0.6674, 0.5541], ["Si", 0.8326, 0.9994, 0.5542], ["Si", 0.6669, 0.167, 0.5545], ["Si", 0.8332, 0.4999, 0.5541], ["Si", 0.0002, 0.8336, 0.554], ["Si", 0.9996, 0.3326, 0.5543], ["C", 0.1667, 0.5, 0.54], ["C", 0.3333, 0.8333, 0.54], ["C", 0.1667, 1.0, 0.54], ["C", 0.3333, 0.3333, 0.54], ["C", 0.5, 0.6667, 0.54], ["C", 0.5, 0.1667, 0.54], ["C", 0.6667, 0.5, 0.54], ["C", 0.8333, 0.8333, 0.54], ["C", 0.6667, 1.0, 0.54], ["C", 0.8333, 0.3333, 0.54], ["C", 0.0, 0.6667, 0.54], ["C", 0.0, 0.1667, 0.54], ["Si", 0.1667, 0.5, 0.4979], ["Si", 0.3333, 0.8333, 0.4979], ["Si", 0.1667, 1.0, 0.4979], ["Si", 0.3333, 0.3333, 0.4979], ["Si", 0.5, 0.6667, 0.4979], ["Si", 0.5, 0.1667, 0.4979], ["Si", 0.6667, 0.5, 0.4979], ["Si", 0.8333, 0.8333, 0.4979], ["Si", 0.6667, 1.0, 0.4979], ["Si", 0.8333, 0.3333, 0.4979], ["Si", 0.0, 0.6667, 0.4979], ["Si", 0.0, 0.1667, 0.4979], ["C", 0.1667, 0.6667, 0.4838], ["C", 0.3333, 0.0, 0.4838], ["C", 0.1667, 0.1667, 0.4838], ["C", 0.3333, 0.5, 0.4838], ["C", 0.5, 0.8333, 0.4838], ["C", 0.5, 0.3333, 0.4838], ["C", 0.6667, 0.6667, 0.4838], ["C", 0.8333, 0.0, 0.4838], ["C", 0.6667, 0.1667, 0.4838], ["C", 0.8333, 0.5, 0.4838], ["C", 0.0, 0.8333, 0.4838], ["C", 0.0, 0.3333, 0.4838], ["Si", 0.1667, 0.6667, 0.4418], ["Si", 0.3333, 0.0, 0.4418], ["Si", 0.1667, 0.1667, 0.4418], ["Si", 0.3333, 0.5, 0.4418], ["Si", 0.5, 0.8333, 0.4418], ["Si", 0.5, 0.3333, 0.4418], ["Si", 0.6667, 0.6667, 0.4418], ["Si", 0.8333, 0.0, 0.4418], ["Si", 0.6667, 0.1667, 0.4418], ["Si", 0.8333, 0.5, 0.4418], ["Si", 0.0, 0.8333, 0.4418], ["Si", 0.0, 0.3333, 0.4418], ["C", 1.0, 0.5, 0.4279], ["C", 0.1667, 0.8333, 0.4279], ["C", 0.0, 0.0, 0.4279], ["C", 0.1667, 0.3333, 0.4279], ["C", 0.3333, 0.6667, 0.4279], ["C", 0.3333, 0.1667, 0.4279], ["C", 0.5, 0.5, 0.4279], ["C", 0.6667, 0.8333, 0.4279], ["C", 0.5, 1.0, 0.4279], ["C", 0.6667, 0.3333, 0.4279], ["C", 0.8333, 0.6667, 0.4279], ["C", 0.8333, 0.1667, 0.4279], ["Si", 1.0, 0.5, 0.3858], ["Si", 0.1667, 0.8333, 0.3858], ["Si", 0.0, 0.0, 0.3858], ["Si", 0.1667, 0.3333, 0.3858], ["Si", 0.3333, 0.6667, 0.3858], ["Si", 0.3333, 0.1667, 0.3858], ["Si", 0.5, 0.5, 0.3858], ["Si", 0.6667, 0.8333, 0.3858], ["Si", 0.5, 1.0, 0.3858], ["Si", 0.6667, 0.3333, 0.3858], ["Si", 0.8333, 0.6667, 0.3858], ["Si", 0.8333, 0.1667, 0.3858], ["C", 0.1667, 0.6667, 0.3718], ["C", 0.3333, 0.0, 0.3718], ["C", 0.1667, 0.1667, 0.3718], ["C", 0.3333, 0.5, 0.3718], ["C", 0.5, 0.8333, 0.3718], ["C", 0.5, 0.3333, 0.3718], ["C", 0.6667, 0.6667, 0.3718], ["C", 0.8333, 0.0, 0.3718], ["C", 0.6667, 0.1667, 0.3718], ["C", 0.8333, 0.5, 0.3718], ["C", 0.0, 0.8333, 0.3718], ["C", 0.0, 0.3333, 0.3718], ["H", 0.1667, 0.6667, 0.3479], ["H", 0.3333, 0.0, 0.3479], ["H", 0.1667, 0.1667, 0.3479], ["H", 0.3333, 0.5, 0.3479], ["H", 0.5, 0.8333, 0.3479], ["H", 0.5, 0.3333, 0.3479], ["H", 0.6667, 0.6667, 0.3479], ["H", 0.8333, 0.0, 0.3479], ["H", 0.6667, 0.1667, 0.3479], ["H", 0.8333, 0.5, 0.3479], ["H", 0.0, 0.8333, 0.3479], ["H", 0.0, 0.3333, 0.3479], ["Si", 0.0005, 0.5017, 0.9981], ["Si", 0.1678, 0.8387, 0.9994], ["Si", 0.9976, 0.9996, 0.0003], ["Si", 0.1658, 0.3287, 0.9995], ["Si", 0.3299, 0.6585, 0.9994], ["Si", 0.3362, 0.1667, 0.0003], ["Si", 0.4984, 0.4974, 0.0012], ["Si", 0.6638, 0.8309, 0.9989], ["Si", 0.4942, 0.9938, 0.9998], ["Si", 0.6656, 0.3366, 0.9997], ["Si", 0.8356, 0.6698, 0.9996], ["Si", 0.8296, 0.164, 0.9996], ["C", 0.1663, 0.6675, 0.0125], ["C", 0.3338, 0.9997, 0.0144], ["C", 0.1663, 0.1646, 0.0139], ["C", 0.3305, 0.4952, 0.0143], ["C", 0.4968, 0.8288, 0.0133], ["C", 0.5008, 0.3333, 0.0147], ["C", 0.6668, 0.6665, 0.0135], ["C", 0.8302, 0.9988, 0.0136], ["C", 0.6634, 0.1657, 0.0125], ["C", 0.8344, 0.5012, 0.013], ["C", 0.9998, 0.8343, 0.014], ["C", 0.9987, 0.3327, 0.0124], ["Si", 0.1665, 0.6669, 0.0553], ["Si", 0.3333, 0.9997, 0.056], ["Si", 0.1666, 0.1664, 0.0559], ["Si", 0.3326, 0.4989, 0.0561], ["Si", 0.4992, 0.8322, 0.0556], ["Si", 0.5002, 0.3332, 0.0563], ["Si", 0.667, 0.6669, 0.0557], ["Si", 0.8325, 0.9997, 0.0558], ["Si", 0.6657, 0.1665, 0.0555], ["Si", 0.8337, 0.5003, 0.0555], ["Si", 0.9999, 0.8334, 0.0559], ["Si", 0.9998, 0.3333, 0.0553], ["C", 0.1667, 0.5, 0.0699], ["C", 0.3333, 0.8333, 0.0699], ["C", 0.1667, 1.0, 0.0699], ["C", 0.3333, 0.3333, 0.0699], ["C", 0.5, 0.6667, 0.0699], ["C", 0.5, 0.1667, 0.0699], ["C", 0.6667, 0.5, 0.0699], ["C", 0.8333, 0.8333, 0.0699], ["C", 0.6667, 1.0, 0.0699], ["C", 0.8333, 0.3333, 0.0699], ["C", 0.0, 0.6667, 0.0699], ["C", 0.0, 0.1667, 0.0699], ["Si", 0.1667, 0.5, 0.1121], ["Si", 0.3333, 0.8333, 0.1121], ["Si", 0.1667, 1.0, 0.1121], ["Si", 0.3333, 0.3333, 0.1121], ["Si", 0.5, 0.6667, 0.1121], ["Si", 0.5, 0.1667, 0.1121], ["Si", 0.6667, 0.5, 0.1121], ["Si", 0.8333, 0.8333, 0.1121], ["Si", 0.6667, 1.0, 0.1121], ["Si", 0.8333, 0.3333, 0.1121], ["Si", 0.0, 0.6667, 0.1121], ["Si", 0.0, 0.1667, 0.1121], ["C", 0.1667, 0.6667, 0.1261], ["C", 0.3333, 0.0, 0.1261], ["C", 0.1667, 0.1667, 0.1261], ["C", 0.3333, 0.5, 0.1261], ["C", 0.5, 0.8333, 0.1261], ["C", 0.5, 0.3333, 0.1261], ["C", 0.6667, 0.6667, 0.1261], ["C", 0.8333, 0.0, 0.1261], ["C", 0.6667, 0.1667, 0.1261], ["C", 0.8333, 0.5, 0.1261], ["C", 0.0, 0.8333, 0.1261], ["C", 0.0, 0.3333, 0.1261], ["Si", 0.1667, 0.6667, 0.1681], ["Si", 0.3333, 0.0, 0.1681], ["Si", 0.1667, 0.1667, 0.1681], ["Si", 0.3333, 0.5, 0.1681], ["Si", 0.5, 0.8333, 0.1681], ["Si", 0.5, 0.3333, 0.1681], ["Si", 0.6667, 0.6667, 0.1681], ["Si", 0.8333, 0.0, 0.1681], ["Si", 0.6667, 0.1667, 0.1681], ["Si", 0.8333, 0.5, 0.1681], ["Si", 0.0, 0.8333, 0.1681], ["Si", 0.0, 0.3333, 0.1681], ["C", 1.0, 0.5, 0.182], ["C", 0.1667, 0.8333, 0.182], ["C", 0.0, 0.0, 0.182], ["C", 0.1667, 0.3333, 0.182], ["C", 0.3333, 0.6667, 0.182], ["C", 0.3333, 0.1667, 0.182], ["C", 0.5, 0.5, 0.182], ["C", 0.6667, 0.8333, 0.182], ["C", 0.5, 1.0, 0.182], ["C", 0.6667, 0.3333, 0.182], ["C", 0.8333, 0.6667, 0.182], ["C", 0.8333, 0.1667, 0.182], ["Si", 1.0, 0.5, 0.2242], ["Si", 0.1667, 0.8333, 0.2242], ["Si", 0.0, 0.0, 0.2242], ["Si", 0.1667, 0.3333, 0.2242], ["Si", 0.3333, 0.6667, 0.2242], ["Si", 0.3333, 0.1667, 0.2242], ["Si", 0.5, 0.5, 0.2242], ["Si", 0.6667, 0.8333, 0.2242], ["Si", 0.5, 1.0, 0.2242], ["Si", 0.6667, 0.3333, 0.2242], ["Si", 0.8333, 0.6667, 0.2242], ["Si", 0.8333, 0.1667, 0.2242], ["C", 0.1667, 0.6667, 0.2382], ["C", 0.3333, 0.0, 0.2382], ["C", 0.1667, 0.1667, 0.2382], ["C", 0.3333, 0.5, 0.2382], ["C", 0.5, 0.8333, 0.2382], ["C", 0.5, 0.3333, 0.2382], ["C", 0.6667, 0.6667, 0.2382], ["C", 0.8333, 0.0, 0.2382], ["C", 0.6667, 0.1667, 0.2382], ["C", 0.8333, 0.5, 0.2382], ["C", 0.0, 0.8333, 0.2382], ["C", 0.0, 0.3333, 0.2382], ["H", 0.1667, 0.6667, 0.262], ["H", 0.3333, 0.0, 0.262], ["H", 0.1667, 0.1667, 0.262], ["H", 0.3333, 0.5, 0.262], ["H", 0.5, 0.8333, 0.262], ["H", 0.5, 0.3333, 0.262], ["H", 0.6667, 0.6667, 0.262], ["H", 0.8333, 0.0, 0.262], ["H", 0.6667, 0.1667, 0.262], ["H", 0.8333, 0.5, 0.262], ["H", 0.0, 0.8333, 0.262], ["H", 0.0, 0.3333, 0.262], ["Er", 0.6357, 0.4755, 0.8052], ["Y", 0.6911, 0.5361, 0.6784], ["O", 0.4801, 0.3881, 0.7016], ["O", 0.1743, 0.8587, 0.6465], ["O", 0.83, 0.4476, 0.802], ["Er", 0.5891, 0.6526, 0.7434], ["O", 0.5818, 0.1968, 0.8611], ["O", 0.1693, 0.8564, 0.9632], ["O", 0.649, 0.9763, 0.9107], ["Y", 0.1694, 0.0541, 0.6779], ["O", 0.1638, 0.4399, 0.9009], ["O", 0.0127, 0.7237, 0.7572], ["O", 0.3503, 0.4608, 0.7555], ["Y", 0.1965, 0.6065, 0.8655], ["Y", 0.6616, 0.0419, 0.7482], ["O", 0.5206, 0.5105, 0.6459], ["O", 0.6461, 0.0103, 0.6988], ["O", 0.671, 0.0497, 0.7988], ["O", 0.6274, 0.48, 0.8541], ["O", 0.4147, 0.2966, 0.804], ["O", 0.8752, 0.1076, 0.8419], ["O", 0.6438, 0.8255, 0.647], ["O", 0.6722, 0.343, 0.6482], ["Y", 0.5466, 0.1703, 0.6807], ["O", 0.0277, 0.6715, 0.8499], ["O", 0.8213, 0.163, 0.9622], ["O", 0.0031, 0.5047, 0.961], ["O", 0.0124, 0.5078, 0.6458], ["Y", 0.7615, 0.8924, 0.8131], ["Er", 0.6819, 0.0629, 0.8669], ["Y", 0.8388, 0.4354, 0.7482], ["Y", 0.178, 0.081, 0.933], ["O", 0.49, 0.9829, 0.9627], ["Er", 0.994, 0.3259, 0.9331], ["O", 0.4534, 0.657, 0.7069], ["Y", 0.3083, 0.4699, 0.8044], ["O", 0.8543, 0.6712, 0.6468], ["O", 0.154, 0.3258, 0.6481], ["Er", 0.9376, 0.8737, 0.7407], ["O", 0.6532, 0.4936, 0.7561], ["Er", 0.0643, 0.6616, 0.8006], ["O", 0.1839, 0.1053, 0.8526], ["Er", 0.4449, 0.281, 0.7433], ["O", 0.7828, 0.8138, 0.8609], ["O", 0.6187, 0.2286, 0.7376], ["Er", 0.1838, 0.0843, 0.8027], ["O", 0.9913, 0.0026, 0.9638], ["Er", 0.3385, 0.451, 0.9304], ["O", 0.2456, 0.7507, 0.7054], ["Y", 0.4327, 0.8844, 0.8071], ["Y", 0.8159, 0.4318, 0.8662], ["O", 0.7601, 0.7405, 0.708], ["O", 0.8781, 0.2337, 0.7539], ["O", 0.8685, 0.4748, 0.6996], ["O", 0.2533, 0.9185, 0.7951], ["Er", 0.0855, 0.2509, 0.8669], ["Y", 0.0926, 0.2547, 0.7453], ["Y", 0.647, 0.1646, 0.9363], ["Y", 0.6722, 0.5274, 0.9347], ["O", 0.4936, 0.0036, 0.6468], ["O", 0.36, 0.2837, 0.9062], ["Er", 0.2424, 0.9029, 0.7408], ["Y", 0.3449, 0.4661, 0.6762], ["O", 0.4192, 0.8418, 0.7579], ["O", 0.8141, 0.2692, 0.9003], ["O", 0.3513, 0.1759, 0.6476], ["O", 0.3274, 0.4445, 0.8522], ["O", 0.2498, 0.7462, 0.9049], ["O", 0.3445, 0.1698, 0.9646], ["Y", 0.2631, 0.6087, 0.7378], ["O", 0.5325, 0.6371, 0.9099], ["O", 0.8326, 0.1537, 0.6481], ["O", 0.6671, 0.3465, 0.9624], ["O", 0.9678, 0.8948, 0.8088], ["O", 0.0836, 0.5011, 0.7703], ["O", 0.0095, 0.4009, 0.8466], ["Y", 0.4498, 0.8217, 0.6772], ["O", 0.8448, 0.5507, 0.9057], ["Y", 0.9683, 0.3382, 0.6757], ["O", 0.0169, 0.8753, 0.9096], ["Er", 0.4198, 0.2715, 0.8609], ["O", 0.071, 0.8671, 0.7056], ["O", 0.6615, 0.8311, 0.9624], ["Y", 0.8297, 0.929, 0.9276], ["O", 0.9912, 0.082, 0.7092], ["O", 0.498, 0.4919, 0.9649], ["O", 0.1066, 0.2518, 0.7964], ["O", 0.7433, 0.872, 0.7607], ["Er", 0.8083, 0.9554, 0.678], ["Y", 0.4519, 0.8009, 0.9318], ["O", 0.3578, 0.083, 0.7095], ["Y", 0.0483, 0.6893, 0.6778], ["O", 0.3283, 0.6452, 0.6469], ["Er", 0.5609, 0.6493, 0.8617], ["O", 0.9864, 0.9927, 0.6469], ["O", 0.2664, 0.6585, 0.817], ["O", 0.1858, 0.0941, 0.7535], ["O", 0.328, 0.6359, 0.9631], ["O", 0.8423, 0.6754, 0.9624], ["O", 0.5709, 0.6415, 0.8063], ["Er", 0.0474, 0.6998, 0.9309], ["O", 0.1488, 0.4131, 0.7076], ["Y", 0.9043, 0.2701, 0.8052], ["Y", 0.001, 0.861, 0.8604], ["O", 0.5388, 0.845, 0.8476], ["O", 0.0074, 0.139, 0.9095], ["O", 0.1638, 0.3212, 0.9624]]}, "definitions": "The barrier for holes is the channel's valence edge less the insulator's, and that for electrons is the insulator's conduction edge less the channel's. By our own rule, the glass's valence edge passes over one filled level for every 20 anions, which in oxides usually puts it 0.2 to 0.7 eV under the highest, and with nitrogen can put it further. Its conduction edge passes over up to as many empty levels that are spread over fewer than ten atoms.", "run_times": ["r²SCAN and HSE06 on the channel's crystal in our DFT code (8 atoms): 8 s on 16 vCPUs (Intel Xeon).", "melt, quench and vibrations of the glass with PET-MAD, 6 runs (100 atoms): 2,174 to 2,250 s each on 4 vCPUs (AMD EPYC).", "r²SCAN relaxation of the glass in our DFT code, 6 runs (100 atoms): 109 to 441 s each on 16 vCPUs (AMD EPYC, Intel Xeon).", "levels of the glass in our DFT code, once with HSE06 and twice with dielectric-dependent PBE0, 6 runs (100 atoms): 219 to 550 s each on 16 vCPUs (AMD EPYC, Intel Xeon).", "melt and quench of the insulator on the channel with PET-MAD, 10 runs (275 atoms): 1,097 to 1,901 s each on 16 vCPUs (AMD EPYC).", "r²SCAN relaxation of the stack in our DFT code, 10 runs (371 atoms): 207 to 503 s each on 16 vCPUs (AMD EPYC, Intel Xeon)."]}